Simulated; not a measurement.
{"material": "amorphous SiO₂/largely crystalline HfO₂ with an oxide layer of 75% W and 25% Lu", "family": "dipole layers between amorphous silica and largely crystalline hafnia", "design": {"dopant": "Lu", "codopant": "W", "share": 75}, "added_cations_1e14_per_cm2": {"Lu": 1.81, "W": 5.44}, "method": "Learned potentials made this structure. NEP89 quenched the two films, and PET-MAD relaxed them, and then, with every mass set to 25 u, melted the middle of the stack at 5000 K, held it at 3200 K for 4.5 ps, cooled it to 1400 K in 9 ps and then to 100 K, and relaxed it. r²SCAN at 500 eV (PAW, Γ point, dipole correction) then relaxed it for up to 12 steps, towards 0.12 eV/Å. Atoms tagged 0 stayed where the potentials put them, and those tagged 2 moved as one body. The undoped stacks' and crystalline oxides' values were calculated beforehand in the DFT code, with the same PAW files. A threshold shift is the vacuum step of a blank, which is the same stack with a layer of HfO₂, less this stack's.", "check_against_measurements": "This method missed its check: for six elements, differences between mean shifts were 0.32 V off, where 0.25 was allowed and predicting no change gives 0.44. That supports a large change's direction, and not its size. The other quantities are unchecked. No measured shift was compared for Lu. No measured shift was compared for W.", "limits": "There is no silicon channel, gate metal or fixed charge, and the layer was put at the interface by hand. The potentials have no explicit long-range electrostatics. PET-MAD's energies favour large dipoles more than r²SCAN's do, so it probably exaggerates differences between layers. The slab's free faces can set its gap. The melt's height is fixed by an assumed volume for each oxide, which the added thickness mostly repeats.", "note": "This is one small glass. Its step scatters from glass to glass by 0.6 to 1.2 V, depending on the layer, so only the mean of many is a prediction. A state's shares are as the DFT code divides it among the atoms, and another division would give other shares.", "zero_of_the_shifts": "The blank only adds HfO₂ to HfO₂, which should shift nothing, yet its vacuum step lies 0.26 ± 0.05 V from that of the stack with no layer, for an unknown cause. So the zero of these shifts is unsure by about that much, and those from the blank were mostly more negative than the measured ones. This layer's mean shift is negative from the blank and positive from the stack with no layer, so the calculation doesn't show which way it moves a threshold.", "threshold_shift_of_all_cells_V": {"mean": -0.038, "standard_error": 0.074, "cells": 126, "mean_from_the_stack_with_no_layer": 0.243}, "r2SCAN": {"vacuum_step_hafnia_less_silica_eV": -1.762, "slab_gap_eV": 2.975, "highest_filled_state_shares": {"Si": 0.02, "O": 0.94, "Hf": 0.01, "W": 0.0, "Lu": 0.03}, "lowest_empty_state_shares": {"Si": 0.0, "O": 0.39, "Hf": 0.05, "W": 0.56, "Lu": 0.0}, "threshold_shift_V": 0.146, "largest_force_left_eV_per_angstrom": 0.061, "dopants": {"Lu": {"effective_coordination_number": 4.24, "oxygen_bond_angstrom": 2.127, "share_of_its_oxygens_on_Si": 0.14, "share_of_its_oxygens_on_Hf": 0.43}, "W": {"effective_coordination_number": 4.56, "oxygen_bond_angstrom": 1.835, "share_of_its_oxygens_on_Si": 0.08, "share_of_its_oxygens_on_Hf": 0.56}}, "Si_O_Si_bridges": 45, "oxygens_on_one_Si": 6, "O_O_bonds": 0}, "structure_from_the_learned_potentials": {"cell_angstrom": [10.5, 10.5, 30.0], "elements": "Si O Si O O O O O O Si O O O O Si Si O Si O Si O O O O Si O Si Si O O Si O O Si Si Si O O O Si O Si O O O Si Si Si Si O O O O O O O O O O O Si Si O O Si O O Si O O O O Hf O O O O O O O O O O O Hf Hf Hf O Hf O O O O O Hf Hf O O Hf O Hf O O O Hf O O O O Hf Hf O O Hf O O O O Hf Hf O O Hf Hf O O Hf O O Hf O O O Hf Hf O O O Hf O Hf O Hf O O W W O O W O O W Lu W O W O O O O O O O O O O Lu O O O O O", "tags": "11101010110010101110000110000110000010011010110111100110111000100001110011112122211211121222111221212222121122212221211121121112211112211221222211111111111111111111111111111", "positions_angstrom": [[6.288, 9.74, 10.686], [8.801, 1.97, 11.876], [2.579, 8.312, 11.506], [9.895, 1.526, 6.022], [6.248, 2.399, 12.059], [2.95, 8.216, 5.3], [3.937, 4.483, 17.554], [3.954, 6.67, 8.724], [7.939, 4.428, 12.044], [2.291, 3.02, 11.69], [7.539, 0.433, 5.253], [5.524, 9.154, 5.225], [1.379, 7.16, 11.477], [8.316, 4.594, 7.665], [7.75, 8.27, 12.934], [4.426, 3.384, 8.548], [3.561, 2.128, 12.195], [7.237, 4.382, 8.844], [0.201, 1.036, 10.364], [0.412, 2.685, 6.565], [1.203, 8.597, 7.211], [1.874, 0.763, 8.189], [1.94, 2.366, 6.148], [7.303, 5.7, 9.786], [8.103, 5.784, 11.197], [10.326, 4.081, 6.0], [7.068, 9.426, 5.695], [8.041, 10.284, 8.294], [0.317, 2.795, 8.194], [5.607, 8.525, 9.834], [10.328, 1.496, 11.919], [9.375, 7.399, 7.245], [2.1, 6.208, 6.794], [9.219, 7.242, 5.628], [4.06, 9.236, 5.954], [2.875, 1.327, 6.999], [0.864, 2.686, 12.34], [3.12, 4.274, 8.219], [8.546, 5.795, 5.303], [7.638, 2.967, 11.45], [6.872, 9.404, 12.139], [1.636, 7.568, 6.021], [7.234, 8.189, 14.448], [5.764, 4.244, 8.194], [7.578, 3.12, 9.822], [4.91, 1.926, 11.302], [8.265, 1.59, 6.13], [4.256, 8.243, 8.993], [0.426, 6.698, 10.256], [4.692, 2.939, 10.064], [7.58, 10.218, 9.814], [0.289, 7.352, 5.095], [3.415, 0.221, 5.955], [9.695, 5.889, 10.855], [3.059, 8.724, 10.017], [9.588, 9.929, 7.959], [5.261, 2.582, 16.397], [5.146, 0.397, 10.813], [10.434, 0.452, 13.11], [7.849, 1.303, 7.709], [10.303, 8.498, 8.008], [2.657, 5.803, 8.269], [1.372, 5.866, 9.254], [7.112, 9.356, 7.327], [8.732, 4.411, 6.121], [4.313, 8.902, 7.505], [8.168, 8.371, 5.093], [1.087, 1.791, 9.227], [2.047, 9.461, 12.437], [10.434, 8.059, 9.542], [4.19, 2.051, 7.645], [7.878, 3.098, 5.629], [4.55, 10.083, 19.413], [6.053, 3.484, 19.254], [0.719, 5.934, 21.193], [9.373, 8.414, 12.915], [0.781, 4.235, 24.906], [2.532, 5.699, 19.424], [4.282, 4.236, 24.906], [0.782, 9.485, 24.906], [9.534, 1.826, 22.896], [4.392, 0.716, 21.196], [8.234, 2.059, 16.26], [7.782, 9.484, 24.905], [7.803, 9.853, 19.533], [4.434, 4.788, 19.532], [5.992, 7.384, 20.761], [4.284, 9.484, 24.906], [2.488, 7.209, 20.759], [6.033, 9.801, 23.086], [6.031, 1.828, 22.896], [9.534, 9.801, 23.085], [4.112, 8.456, 20.66], [6.989, 4.041, 14.689], [0.725, 4.583, 19.442], [2.532, 8.334, 24.477], [4.279, 7.044, 24.844], [9.714, 0.648, 19.212], [9.533, 3.084, 24.478], [4.001, 1.323, 18.382], [4.283, 5.669, 23.376], [7.785, 4.235, 24.907], [7.785, 7.042, 24.846], [4.284, 1.794, 24.853], [9.489, 7.204, 20.794], [2.532, 4.553, 23.088], [8.046, 9.718, 17.48], [7.802, 3.23, 21.037], [9.533, 4.548, 23.084], [6.033, 3.084, 24.479], [9.533, 8.333, 24.477], [7.904, 0.68, 21.214], [0.783, 7.042, 24.85], [4.284, 0.422, 23.38], [2.527, 7.08, 22.892], [4.297, 6.007, 21.254], [0.783, 1.794, 24.852], [9.664, 8.692, 19.336], [7.805, 4.642, 19.485], [0.471, 9.203, 13.747], [2.534, 1.832, 22.898], [9.849, 9.444, 15.502], [9.506, 2.097, 20.776], [2.533, 3.086, 24.481], [0.842, 3.155, 20.962], [0.934, 10.132, 17.73], [2.566, 1.991, 20.703], [6.034, 4.552, 23.088], [6.034, 7.077, 22.894], [6.058, 2.12, 20.774], [7.805, 5.914, 21.203], [6.271, 0.74, 19.32], [9.526, 5.912, 19.24], [7.784, 0.419, 23.379], [0.782, 5.671, 23.376], [0.611, 0.621, 21.227], [0.79, 8.567, 21.177], [7.783, 1.792, 24.848], [0.784, 0.421, 23.379], [2.245, 3.033, 18.897], [7.785, 5.668, 23.377], [9.536, 7.077, 22.894], [6.033, 8.334, 24.476], [2.534, 9.805, 23.089], [6.104, 8.755, 19.212], [2.215, 8.89, 17.076], [6.958, 3.328, 16.223], [4.167, 3.233, 20.872], [3.637, 7.315, 12.342], [0.904, 5.831, 15.878], [2.001, 9.461, 15.427], [3.866, 9.289, 17.519], [3.538, 2.706, 17.322], [8.354, 8.115, 16.1], [0.679, 9.82, 19.771], [1.504, 7.163, 14.179], [2.694, 6.002, 13.294], [7.796, 8.419, 21.007], [1.354, 4.749, 14.536], [2.413, 0.084, 19.769], [9.767, 6.473, 15.773], [3.904, 5.606, 14.401], [7.517, 4.622, 17.35], [7.456, 6.946, 12.053], [2.587, 4.597, 12.057], [2.076, 7.081, 16.703], [2.36, 2.305, 16.147], [9.54, 0.512, 16.885], [2.095, 2.726, 10.1], [0.803, 4.772, 17.291], [1.778, 8.29, 19.004], [9.491, 3.388, 19.175], [6.048, 6.016, 19.304]]}, "structure_after_r2SCAN": {"cell_angstrom": [10.5, 10.5, 30.0], "elements": "Si O Si O O O O O O Si O O O O Si Si O Si O Si O O O O Si O Si Si O O Si O O Si Si Si O O O Si O Si O O O Si Si Si Si O O O O O O O O O O O Si Si O O Si O O Si O O O O Hf O O O O O O O O O O O Hf Hf Hf O Hf O O O O O Hf Hf O O Hf O Hf O O O Hf O O O O Hf Hf O O Hf O O O O Hf Hf O O Hf Hf O O Hf O O Hf O O O Hf Hf O O O Hf O Hf O Hf O O W W O O W O O W Lu W O W O O O O O O O O O O Lu O O O O O", "tags": "11101010110010101110000110000110000010011010110111100110111000100001110011112122211211121222111221212222121122212221211121121112211112211221222211111111111111111111111111111", "positions_angstrom": [[6.3, 9.729, 10.686], [8.812, 1.944, 11.878], [2.61, 8.326, 11.464], [9.895, 1.526, 6.022], [6.26, 2.401, 12.055], [2.95, 8.216, 5.3], [4.259, 4.664, 17.472], [3.954, 6.67, 8.724], [7.975, 4.403, 12.024], [2.311, 3.017, 11.666], [7.539, 0.433, 5.253], [5.524, 9.154, 5.225], [1.385, 7.198, 11.484], [8.316, 4.594, 7.665], [7.836, 8.282, 12.913], [4.426, 3.384, 8.548], [3.566, 2.113, 12.187], [7.24, 4.38, 8.844], [0.218, 1.034, 10.372], [0.412, 2.685, 6.565], [1.203, 8.597, 7.211], [1.874, 0.763, 8.189], [1.94, 2.366, 6.148], [7.314, 5.69, 9.801], [8.137, 5.767, 11.197], [10.326, 4.081, 6.0], [7.068, 9.426, 5.695], [8.041, 10.284, 8.294], [0.317, 2.795, 8.194], [5.606, 8.517, 9.842], [10.352, 1.508, 11.919], [9.375, 7.399, 7.245], [2.1, 6.208, 6.794], [9.219, 7.242, 5.628], [4.06, 9.236, 5.954], [2.875, 1.327, 6.999], [0.874, 2.72, 12.317], [3.12, 4.274, 8.219], [8.546, 5.795, 5.303], [7.655, 2.95, 11.435], [6.909, 9.383, 12.129], [1.636, 7.568, 6.021], [7.369, 8.231, 14.448], [5.764, 4.244, 8.194], [7.578, 3.108, 9.812], [4.92, 1.919, 11.299], [8.265, 1.59, 6.13], [4.264, 8.24, 8.98], [0.438, 6.712, 10.261], [4.698, 2.932, 10.063], [7.584, 10.215, 9.815], [0.289, 7.352, 5.095], [3.415, 0.221, 5.955], [9.725, 5.875, 10.853], [3.049, 8.736, 9.969], [9.588, 9.929, 7.959], [5.619, 2.814, 16.262], [5.162, 0.386, 10.827], [10.503, 0.481, 13.128], [7.849, 1.303, 7.709], [10.303, 8.498, 8.008], [2.657, 5.803, 8.269], [1.392, 5.879, 9.273], [7.112, 9.356, 7.327], [8.732, 4.411, 6.121], [4.313, 8.902, 7.505], [8.168, 8.371, 5.093], [1.09, 1.789, 9.221], [2.139, 9.493, 12.404], [10.434, 8.064, 9.544], [4.19, 2.051, 7.645], [7.878, 3.098, 5.629], [4.784, 10.224, 19.261], [6.306, 3.608, 19.175], [0.974, 6.089, 21.118], [9.455, 8.46, 12.85], [1.038, 4.396, 24.831], [2.783, 5.844, 19.351], [4.54, 4.396, 24.831], [1.039, 9.645, 24.832], [9.791, 1.987, 22.822], [4.635, 0.86, 21.086], [8.572, 2.236, 16.229], [8.04, 9.644, 24.831], [8.037, 9.997, 19.464], [4.672, 4.905, 19.467], [6.221, 7.536, 20.681], [4.541, 9.645, 24.831], [2.748, 7.362, 20.68], [6.29, 9.962, 23.012], [6.288, 1.989, 22.822], [9.791, 9.962, 23.011], [4.36, 8.611, 20.565], [7.444, 4.262, 14.632], [0.991, 4.74, 19.362], [2.789, 8.494, 24.402], [4.536, 7.205, 24.769], [9.982, 0.798, 19.127], [9.791, 3.245, 24.404], [4.282, 1.354, 18.056], [4.54, 5.83, 23.301], [8.042, 4.395, 24.832], [8.042, 7.203, 24.772], [4.541, 1.955, 24.778], [9.743, 7.36, 20.725], [2.789, 4.714, 23.013], [8.273, 9.85, 17.422], [8.053, 3.376, 20.971], [9.791, 4.709, 23.009], [6.29, 3.244, 24.405], [9.791, 8.494, 24.403], [8.159, 0.834, 21.134], [1.04, 7.203, 24.776], [4.541, 0.583, 23.306], [2.784, 7.24, 22.818], [4.544, 6.16, 21.181], [1.041, 1.954, 24.777], [9.915, 8.855, 19.289], [8.058, 4.789, 19.436], [0.567, 9.213, 13.694], [2.792, 1.992, 22.824], [10.049, 9.401, 15.487], [9.765, 2.246, 20.694], [2.79, 3.246, 24.406], [1.115, 3.307, 20.856], [1.176, 10.231, 17.647], [2.834, 2.146, 20.642], [6.291, 4.712, 23.014], [6.291, 7.238, 22.82], [6.314, 2.256, 20.702], [8.072, 6.066, 21.139], [6.505, 0.878, 19.245], [9.785, 6.07, 19.172], [8.041, 0.58, 23.304], [1.039, 5.832, 23.302], [0.872, 0.772, 21.158], [1.058, 8.732, 21.125], [8.04, 1.953, 24.774], [1.041, 0.582, 23.305], [2.65, 3.19, 18.825], [8.042, 5.829, 23.302], [9.793, 7.237, 22.82], [6.29, 8.495, 24.402], [2.791, 9.966, 23.014], [6.349, 8.89, 19.122], [2.418, 8.971, 16.974], [7.321, 3.529, 16.152], [4.446, 3.376, 20.841], [3.681, 7.314, 12.254], [1.008, 5.895, 15.782], [2.223, 9.56, 15.336], [4.094, 9.269, 17.428], [3.882, 2.885, 17.183], [8.48, 8.154, 16.11], [0.945, 9.97, 19.707], [1.626, 7.198, 14.148], [2.778, 5.994, 13.232], [8.032, 8.563, 20.927], [1.43, 4.805, 14.427], [2.664, 0.297, 19.643], [9.848, 6.468, 15.706], [4.022, 5.593, 14.296], [7.803, 4.825, 17.31], [7.53, 6.928, 12.086], [2.644, 4.597, 11.992], [2.121, 7.173, 16.654], [2.72, 2.606, 15.963], [9.796, 0.584, 16.787], [2.112, 2.716, 10.084], [1.0, 4.841, 17.211], [2.037, 8.444, 18.966], [9.746, 3.546, 19.119], [6.294, 6.143, 19.259]]}, "run_times": ["melt and quench of 2 cells with the learned potential PET-MAD, 64 runs (173 atoms): 2,756 to 6,761 s each on 4 vCPUs (AMD EPYC, Intel Xeon).", "r²SCAN relaxation, 127 runs (173 atoms): 136 to 1,190 s each on 16 vCPUs (AMD EPYC, Intel Xeon).", "HSE06 single point, 4 runs (173 atoms): 491 to 932 s each on 16 vCPUs (AMD EPYC, Intel Xeon)."]}